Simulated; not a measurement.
{"formula": "YAu2", "space_group": "I4/mmm", "property": "relaxed structure and ground state", "method": {"name": "PBE0", "program": "dft", "in_general": "The crystal is relaxed with density functional theory in a plane-wave PAW code, using PBE0, a hybrid functional with a quarter of exact exchange, with spin. DFT starts from a learned potential's guess (PET-MAD or PET-OMat) where that lies near the starting structure, and from the starting structure too where the guess goes far. A few collinear magnetic orders are tried wherever a moment survives, and the relaxation keeps the starting symmetry unless such an order lowers it. All this is at 0 K, for perfectly ordered crystals, without zero-point energy, spin–orbit coupling, a Hubbard U or long-range dispersion forces. Here r²SCAN relaxes each crystal first and searches its magnetic orders. PBE0 then relaxes it again on a coarser k-mesh, and its energy is corrected to the usual mesh by the change that r²SCAN shows between the two. In HSE06, where we tested it, that leaves an error of about 2 meV per atom in an insulator, and up to 20 in a metal. Where both functionals give a crystal no moments and a gap of over 0.15 eV, and r²SCAN shows that the coarser mesh displaces its structure, that is corrected in the same way."}, "notes": ["PBE0 began from r²SCAN's result, and ran on a coarser k-mesh. Its energy is corrected to the usual mesh by the change that r²SCAN shows between the two, which in a metal leaves it uncertain by 5 to 20 meV per atom."], "structure": {"cell": {"a": 3.722, "c": 9.036}, "sites": [["Y", "2a", 0, 0, 0], ["Au", "4e", 0, 0, 0.3347]], "relaxed_in": "PBE0", "starting_structure": "a calculated one from the Materials Project", "before_relaxation": {"space_group": "I4/mmm", "cell": {"a": 3.723, "c": 9.031}, "sites": [["Y", "2a", 0, 0, 0], ["Au", "4e", 0, 0, 0.3349]]}}, "values": {"volume_Å3_per_atom": 20.86, "density_g_per_cm3": 12.81, "formation_energy_eV_per_atom": -0.884, "band_gap_eV": 0.0, "magnetic_order": "none"}, "notes_on_the_results": {"notes": ["Relaxed YAu₂: space group I4/mmm, 3 atoms in the primitive cell, 20.86 Å³ per atom, 12.81 g/cm³", "Neighbours: Y has 10 Au (2 at 3.02 and 8 at 3.03 Å). Au has 5 Au (1 at 2.99 and 4 at 3.04 Å) and 5 Y (1 at 3.02 and 4 at 3.03 Å). The shortest Y–Y distance is 3.72 Å.", "Formation energy: −0.884 eV per atom, from hcp Y (space group P6_3/mmc, ferromagnetic in the lowest state that our search found in PBE0, unlike the real metal) and fcc Au (space group Fm-3m).", "Magnetism: no moments. No lower state with moments came from a search in r²SCAN.", "r²SCAN had relaxed the crystal to 20.87 Å³ per atom.", "Band gap (PBE0): none, so it is a metal."]}, "run_times": {"this_calculation": ["r²SCAN single point, 6 runs (3 atoms): from 3 s (147 k-points, spin-polarised) to 9 s (3,888 k-points) on 4 vCPUs, summing to 31 s.", "r²SCAN relaxation, 2 runs (3 atoms, 4 steps): 6 s (576 k-points) and 23 s (3,888 k-points) on 4 vCPUs (Intel Xeon 6975P-C).", "PBE0 relaxation (3 atoms, 432 k-points, 4 steps): 80 s on 16 vCPUs (AMD EPYC).", "Together these used 25 vCPU-minutes."]}}